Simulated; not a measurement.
{"formula": "Sc3Pd2In3", "space_group": "P-62m", "property": "electric field gradients and quadrupole couplings", "method": {"name": "r²SCAN", "program": "our DFT code", "known_error": "In our tests on 74 crystals, 83 quadrupole couplings of various elements lay typically 10% from the measured ones, and within 25% four times in five, though small ones can be far off."}, "notes": ["The gradients are for atoms at rest. Vzz is the tensor's principal value of largest size. A coupling is the size of eQVzz/h, for the isotope's tabulated quadrupole moment Q (Stone, IAEA, INDC(NDS)-0833, 2021).", "Spin–orbit coupling is left out, which can move the gradients at and beside In. In our tests it moved some heavy elements' by next to nothing, and Bi's in Bi₂Se₃ by over half.", "The gradient at Pd is what is left of large parts that cancel. In our repeats of gradients over 0.3 × 10²¹ V/m² that passed our other checks, our DFT code's and VASP's sizes differed by over a quarter at 3 of 36 sites of Pd and 12 of 55 of Pt."], "caution": "Some of these results are doubtful; see the notes after them.", "structure": {"cell": {"a": 7.452, "c": 3.374}, "sites": [["Sc", "3f", 0.4179, 0, 0], ["Pd", "2d", "1/3", "2/3", 0.5], ["In", "3g", 0.7638, 0, 0.5]], "relaxed_in": "r²SCAN", "starting_structure": "a calculated one from the Open Quantum Materials Database"}, "values": {"sites": {"Sc": {"Vzz_1e21_V_per_m2": 2.6, "asymmetry": 0.32, "isotope": "45Sc", "quadrupole_coupling_size_MHz": 13.8, "highest_NQR_line_MHz": 2.93}, "Pd": {"Vzz_1e21_V_per_m2": 9.06, "asymmetry": 0.0, "isotope": "105Pd", "quadrupole_coupling_size_MHz": 145, "highest_NQR_line_MHz": 43.4}, "In": {"Vzz_1e21_V_per_m2": -10.1, "asymmetry": 0.49, "Vzz_axis": "at right angles to c", "isotope": "115In", "quadrupole_coupling_size_MHz": 188, "highest_NQR_line_MHz": 30.7}}}, "ground_state": {"method": "r²SCAN", "program": "our DFT code", "energy_above_hull_meV_per_atom": 1, "magnetic_order": "none"}, "notes_on_the_results": {"notes": ["By Löwdin's projections, In's p orbital along the axis of Vzz holds 0.96 electrons, and the two across it 0.76 each on average. These counts move charge from anions to cations, so they compare only between sites with like neighbours, and to about 0.03 electron. In our tests such counts followed large changes of a gradient, but not always those of about 10%.", "At Sc and Pd, a coarser mesh of k-points may change the gradient by up to a quarter, or by 0.04 × 10²¹ V/m² where it is small."]}, "run_times": {"this_property": ["Our DFT code, r²SCAN single point with electric field gradients (8 atoms, 2,904 k-points): 18 s on 16 vCPUs (AMD EPYC).", "Our DFT code, r²SCAN single point with electric field gradients (8 atoms, 1,539 k-points): 33 s on 4 vCPUs (AMD EPYC).", "Our DFT code, r²SCAN single point (8 atoms, 735 k-points): 27 s on 4 vCPUs (AMD EPYC).", "Together these used 8.8 vCPU-minutes."]}}